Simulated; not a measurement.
{"film": "amorphous In–Zn oxide (In:Zn = 1:2)", "defect": "an added water molecule", "series": "Water molecules in amorphous In–Zn oxide (In:Zn = 1:2), from site to site", "method": "Plane-wave PAW DFT in our DFT code, at the one k-point (¼, ¼, ¼) and at the film's own fixed lattice. r²SCAN found the structures, with the middle of a smooth cutoff at 330 eV in the searches and then at 540 eV. HSE06, DD-PBE0 and HISS are single points at those structures, at 510 eV. DD-PBE0 has 1/ε∞ = 0.249 of exact exchange, by the film's calculated ε∞, and HISS is a double range-separated hybrid. An even number of electrons was relaxed without spin, and then tested for a lower magnetic state in r²SCAN, but not in the hybrids. \"HSE06, relaxed\" is no single point, but has each structure converged again in HSE06. At each charge DFT relaxed starting structures about the site. Where a first round of those gave a form of the wanted sort, with an even number of electrons, a learned potential proposed more. The lowest form of that sort was taken, which needn't be the lowest in the cell. Where hops were searched, it then settled, step by step, into any lower minimum that it reaches with its charge kept, either over less than 0.2 eV or, if that minimum is no hop away, by a way no higher than its lowest hop. The film wasn't annealed about it. Only the neutral molecule was searched, whole or split into two hydroxyls. For those, each H in turn was also tried on every O within 6 Å of the chosen one, so they needn't be neighbours. The first starts lay within about 3.5 Å of the chosen O, and were followed wherever they relaxed to. No dispersion correction was added, which would lower a molecule's energy in the film. Its turning and rattling are treated as harmonic vibrations, which is crude in a wide void. A formation energy counts from the free molecule at rest. The edges are from a 2×2×2 mesh through Γ. Electrons that spread over more than a quarter of the atoms are the band's, and give no value. Atoms' charges and spins, lengths and harmonic wavenumbers are r²SCAN's, the last with all but the defect's own atoms held. A free energy adds the ideal gases, those atoms' modes and an O₂'s spin states, less the chosen O's three modes for each O of the film that those atoms include or replace, and no other change in the film's vibrations or edges. To see whether the glass itself had relaxed, each of r²SCAN's forms was undone and relaxed, which can miss a gain. A form one hop away wasn't, and may include one. It's the end of a hop that was recorded, and others may end lower. In, Ga and Zn count as bonded to O, F or N within 2.65, 2.35 and 2.5 Å, and to Cl within 0.35 more. Two anions are bonded within 2.1 Å, or 2.3 with Cl. A metal's count of O leaves out an added O₂. Its bond to O is broken or made if it passes that length by 0.15 Å on both sides. Coordinates are in Å from the middle of the defect's anions, or from the O that has most of a lone hole, as are a form's distances to the chosen site and to other forms. The film's change leaves out any atom that is added or taken out, with its bonds.", "film's_making": "The film is modelled by 7 cubic, periodic and stoichiometric cells of 156 atoms, with no surface and no hydrogen of their own. A learned potential cooled each from a melt, at 10 K/ps from 1,900 to 700 K, at no pressure. 1 more of this film's cells was dropped for beginning to crystallise. r²SCAN relaxed the cells to zero pressure, though a cube keeps a shear stress of about 1 GPa, and aged them: it put a vacancy (neutral, and +2) or a proton at each O, or a hydride beside each metal atom, relaxed, undid that and relaxed again, and kept any form that was over 0.04 eV lower with no O–O or metal–metal bond. A wider search can still find lower ones. A sputtered or ALD film isn't made so, and its structure may differ.", "known_errors": "At 30 sites of ten such defects in three compositions, r²SCAN's search was repeated with up to twice the starts and other random shakes. Of their 55 forms, 51 kept their energy within 0.05 eV. The other four differed by 0.3 to 0.5 eV (20 to 35% of r²SCAN's mean gap), two each way, so a search can miss a lower form. In cells four times as large, relaxed again in r²SCAN at the lower cutoff and with no new search, 55 formation energies moved by 0.13 eV, and 39 levels by 0.12 (root mean squares; both about 9% of that gap). Those of charged added O, of two holes and of two trapped electrons moved by up to 0.5. At the same structures, 16 r²SCAN levels differed in VASP by 0.04 eV, and 47 formation energies by 0.08 (root mean squares; 3 and 6% of that gap).", "lab_check": "No energy or level of this defect in an amorphous film was compared with a measurement, so those and their trends with composition are unchecked. In crystals, the enthalpies of making Zn(OH)₂, GaOOH and In(OH)₃ from their metals' oxides and water vapour were compared with measured ones, at 298 K and with r²SCAN's harmonic modes. HSE06's were 20% off (0.14 eV for each H₂O; a root mean square), within our bar of 0.2 eV, DD-PBE0's 19%, HISS's 18% and r²SCAN's 6%. HSE06's changes between metals were off by 97% of the measured changes (0.2 eV), which misses our bar of 50%, mostly as it binds GaOOH's water too weakly. The other hybrids' were about as far off, and r²SCAN's by 25%.", "cell": {"atoms": "In24 Zn48 O84", "side_Å": 12.53, "film's_density_g/cm³": 6.17}, "site": "cell 2, site 121, an O that was chosen beside its cell's widest void", "cell's_gap_eV": {"r²SCAN": 0.82, "HSE06": 1.93, "DD-PBE0": 2.61, "HISS": 2.83, "HSE06, relaxed": 2.02}, "charges": [{"charge": "0", "starting_structures": "182", "it_is": "two hydroxyls", "its_anions": [{"atom": "O", "its_metals_(and_how_many_O_each_has)": "Zn at 1.99 Å (4 O), Zn at 2.14 Å (5 O), In at 2.27 Å (6 O)", "Bader_charge_e": -1.28}, {"atom": "O", "its_metals_(and_how_many_O_each_has)": "Zn at 2.09 Å (4 O), In at 2.17 Å (5 O)", "Bader_charge_e": -1.31}], "hydrogen": [{"nearest_O_Å": 0.989, "next_O_Å": 1.68, "between_those_O_Å": 2.65, "nearest_O's_metals": "Zn at 2.09 Å (4 O), In at 2.17 Å (5 O)", "other_H_Å": 2.248, "Bader_charge_e": 0.6}, {"nearest_O_Å": 0.98, "next_O_Å": 1.76, "between_those_O_Å": 2.69, "nearest_O's_metals": "Zn at 1.99 Å (4 O), Zn at 2.14 Å (5 O), In at 2.27 Å (6 O)", "other_H_Å": 2.248, "Bader_charge_e": 0.61}], "from_the_chosen_site_Å": 1.37, "film's_change": {"furthest_move": "Zn by 1.18 Å", "move_over_0.5_Å": "10 Zn, 7 O and 1 In", "bonds_broken": "1 In–O and 12 Zn–O", "bonds_made": "4 In–O and 9 Zn–O"}, "atoms_within_3.5_Å_xyz": "H -0.45 0.13 -0.03; O -1.19 -0.16 -0.62; O 1.19 0.16 0.62; H 1.30 1.04 1.05; Zn 0.46 -1.38 1.83; Zn -0.55 -2.12 -1.20; In 2.36 0.30 -1.21; Zn -0.89 0.47 -2.48; O 0.87 1.42 -2.11; O -0.21 -2.69 0.66; O 2.64 -1.70 -0.96; In -3.40 -0.29 -0.12; O -0.75 -1.37 -3.06; O 0.11 -0.34 3.42", "its_own_atoms'_wavenumbers_cm⁻¹": [3398, 3199, 1184, 978, 934, 785, 432, 428, 378, 317, 290, 200], "formation_energy_eV": {"r²SCAN": -1.7, "HSE06": -1.37, "DD-PBE0": -1.4, "HISS": -1.79, "HSE06, relaxed": -1.36}, "to_add_for_a_free_energy_eV": {"against": "0.01 bar of H₂O"}, "lowest_form_of_the_other_sort": {"it_is": "a whole molecule", "its_anions": [{"atom": "O", "its_metals_(and_how_many_O_each_has)": "In at 2.31 Å (5 O), Zn at 2.40 Å (5 O)", "Bader_charge_e": -1.3}], "hydrogen": [{"nearest_O_Å": 1.017, "next_O_Å": 1.53, "between_those_O_Å": 2.54, "nearest_O's_metals": "In at 2.31 Å (5 O), Zn at 2.40 Å (5 O)", "other_H_Å": 1.653, "Bader_charge_e": 0.63}, {"nearest_O_Å": 1.022, "next_O_Å": 1.57, "between_those_O_Å": 2.59, "nearest_O's_metals": "In at 2.31 Å (5 O), Zn at 2.40 Å (5 O)", "other_H_Å": 1.653, "Bader_charge_e": 0.63}], "from_the_chosen_site_Å": 2.58, "film's_change": {"furthest_move": "Zn by 1.04 Å", "move_over_0.5_Å": "1 Zn and 1 In", "bonds_broken": "1 Zn–O", "bonds_made": "1 Zn–O"}, "atoms_within_3.5_Å_xyz": "O 0.00 0.00 0.00; H 0.08 0.90 0.46; H 0.50 -0.69 0.56; In 1.09 0.33 -2.02; Zn -1.97 -0.96 1.00; O 0.48 2.15 1.26; O 1.19 -1.88 1.33; O 1.07 -1.71 -1.68; O -2.74 0.38 -0.27; Zn 0.20 0.95 2.78; O -0.61 1.42 -2.53; Zn -0.96 -2.28 -1.67; O 2.74 1.02 -0.88; O -1.30 -0.33 2.76; O -1.43 -2.71 0.17; Zn 2.48 -1.86 -0.14; Zn -2.31 0.33 -2.19", "its_own_atoms'_wavenumbers_cm⁻¹": [2707, 2597, 1638, 1176, 1095, 890, 355, 281, 249], "formation_energy_eV": {"r²SCAN": -0.54, "HSE06": -0.23, "DD-PBE0": -0.25, "HISS": -0.43, "HSE06, relaxed": -0.22}, "to_add_for_a_free_energy_eV": {"against": "0.01 bar of H₂O", "100 °C": 0.84}}}], "two_hydroxyls_over_the_whole_molecule_eV": {"r²SCAN": -1.16, "HSE06": -1.15, "DD-PBE0": -1.15, "HISS": -1.36, "HSE06, relaxed": -1.13}, "notes": ["In the form of the other sort, the film doesn't go back once the defect is undone, but in r²SCAN stays 0.18 eV over where it began."], "note_on_the_runs": "A run of rough relaxations has up to four, with the time of all and the steps of the longest.", "run_times": ["rough r²SCAN relaxations of a search, in our DFT code, 50 runs (156 to 159 atoms): 93 to 2,329 s each on 4 vCPUs (AMD EPYC, Intel Xeon).", "relaxations with a learned potential, and not DFT (159 atoms): 6 s on one shared H100.", "r²SCAN relaxation and single point, in our DFT code, 5 runs (156 to 159 atoms): 129 to 522 s each on 8 vCPUs (AMD EPYC, Intel Xeon).", "single points in HSE06, DD-PBE0, HISS, with the search for lower states, in our DFT code, 3 runs (156 to 159 atoms): 40 to 51 s each on one H100.", "HSE06 relaxation and single point, in our DFT code, 3 runs (156 to 159 atoms): 23 to 25 s each on one H100.", "r²SCAN force constants by finite differences, in our DFT code, 3 runs (156 to 159 atoms): 138 to 1,712 s each on 8 vCPUs (AMD EPYC, Intel Xeon).", "the molecule H₂O in each method, with its modes, in our DFT code (3 atoms): 346 s on 8 vCPUs (Intel Xeon).", "rough r²SCAN relaxations of a search, in our DFT code (156 atoms): 37 s on 8 vCPUs (AMD EPYC).", "single points in r²SCAN, HSE06, DD-PBE0, HISS, with the search for lower states, in our DFT code (156 atoms): 104 s on one H100.", "single points in HSE06, with the search for lower states, in our DFT code (156 atoms): 34 s on one H100."]}